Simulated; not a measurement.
{"material": "amorphous Mg₀.₆Hf₀.₄O₁.₄ on 4H-SiC", "family": "amorphous insulators on GaN and silicon carbide", "design": {"channel": "4H-SiC", "host": "Mg", "guest": "Hf", "share": 0.4, "nitrogen": 0}, "what": "one periodic stack of amorphous Mg₀.₆Hf₀.₄O₁.₄ and 4H-SiC(0001), with two interfaces", "formula": "Hf18Mg27C120H24O75Si120", "method": "Quenched from the melt with the learned potential PET-MAD, and partly relaxed in r²SCAN with the channel's inner planes held. The barriers use this stack's line-up, HSE06 edges for the channel, and dielectric-dependent PBE0 edges for the vibrating glass. The channel is two mirrored halves, whose backs are capped with hydrogen and face each other across a gap.", "check_against_measurements": {"summary": "Barriers for holes were compared with 18 photoemission values from three groups, mostly of simple oxides on GaN. A change of insulator within one group's values was 0.63 eV off, against 1.03 eV for predicting no change, but among the metal oxides alone it was hardly better than predicting no change. Barriers for electrons failed the same check (1.6 eV off, no better than no change), and oxynitrides, the interface's own dipole and the other properties are unchecked.", "properties": {"barrier for holes": {"bar": "missed, with an error in a change of 0.63 eV, where 0.5 was allowed and predicting no change gives 1.03", "least_change_taken_as_resolved": "0.65 eV"}}, "failed": {"barrier for electrons": "an error in a change of 1.63 eV, against a bar of 0.50 and 1.60 for predicting no change"}}, "caveats": ["The hybrid's gaps of these glasses can miss those of real films by about 2 eV either way. Silica's is 9.9 eV against a measured 8.9 (Afanas'ev and Stesmans, 2000), and MgO's barriers on GaN are 2.3 eV for holes and 0.1 for electrons, against a measured 1.2 and 2.8 (Supardan and colleagues, 2019)."], "why_null": "On GaN, this method put the conduction edge about 3 eV too low for MgO, and 1.5 eV too high for an oxide of Al and Ti, so it gives no barrier for electrons for insulators like those.", "caution": "Some of these results are doubtful; see the notes after them.", "quench_ps": 13.8, "barriers_ev": {"electrons": null, "holes": 2.803}, "r2scan_gap_at_one_k_point_ev": 2.68, "largest_force_left_ev_angstrom": 0.054, "structure_from_learned_potential": {"lattice_angstrom": [[9.228, 5.328, 0.0], [-9.228, 5.328, 0.0], [0.0, 0.0, 45.708]], "sites_fractional": [["Si", 0.0011, 0.5035, 0.5998], ["Si", 0.1669, 0.8358, 0.5995], ["Si", 0.9995, 0.0032, 0.5999], ["Si", 0.1692, 0.3388, 0.5994], ["Si", 0.3312, 0.67, 0.6001], ["Si", 0.3336, 0.1688, 0.5982], ["Si", 0.4968, 0.501, 0.5995], ["Si", 0.667, 0.8367, 0.6002], ["Si", 0.4987, 0.0034, 0.6003], ["Si", 0.6626, 0.3338, 0.5994], ["Si", 0.8316, 0.6649, 0.5997], ["Si", 0.8331, 0.1695, 0.5991], ["C", 0.166, 0.6692, 0.5857], ["C", 0.3328, 0.0016, 0.5856], ["C", 0.1663, 0.1691, 0.5861], ["C", 0.3338, 0.5049, 0.5857], ["C", 0.4994, 0.8359, 0.5869], ["C", 0.499, 0.3362, 0.5852], ["C", 0.6654, 0.6679, 0.5867], ["C", 0.8331, 0.0019, 0.5855], ["C", 0.6653, 0.1687, 0.5861], ["C", 0.8321, 0.4994, 0.5861], ["C", 0.9988, 0.8347, 0.5867], ["C", 0.0009, 0.3367, 0.5861], ["Si", 0.1666, 0.667, 0.5445], ["Si", 0.3333, 1.0, 0.5444], ["Si", 0.1662, 0.1668, 0.5445], ["Si", 0.3334, 0.501, 0.5444], ["Si", 0.4999, 0.8338, 0.5449], ["Si", 0.5, 0.334, 0.5442], ["Si", 0.6664, 0.667, 0.5448], ["Si", 0.8332, 0.0001, 0.5445], ["Si", 0.6663, 0.1669, 0.5446], ["Si", 0.8331, 0.4997, 0.5446], ["Si", 0.9997, 0.8336, 0.5448], ["Si", 0.0001, 0.334, 0.5446], ["C", 0.1667, 0.5, 0.5308], ["C", 0.3333, 0.8333, 0.5308], ["C", 0.1667, 1.0, 0.5308], ["C", 0.3333, 0.3333, 0.5308], ["C", 0.5, 0.6667, 0.5308], ["C", 0.5, 0.1667, 0.5308], ["C", 0.6667, 0.5, 0.5308], ["C", 0.8333, 0.8333, 0.5308], ["C", 0.6667, 1.0, 0.5308], ["C", 0.8333, 0.3333, 0.5308], ["C", 0.0, 0.6667, 0.5308], ["C", 0.0, 0.1667, 0.5308], ["Si", 0.1667, 0.5, 0.4894], ["Si", 0.3333, 0.8333, 0.4894], ["Si", 0.1667, 1.0, 0.4894], ["Si", 0.3333, 0.3333, 0.4894], ["Si", 0.5, 0.6667, 0.4894], ["Si", 0.5, 0.1667, 0.4894], ["Si", 0.6667, 0.5, 0.4894], ["Si", 0.8333, 0.8333, 0.4894], ["Si", 0.6667, 1.0, 0.4894], ["Si", 0.8333, 0.3333, 0.4894], ["Si", 0.0, 0.6667, 0.4894], ["Si", 0.0, 0.1667, 0.4894], ["C", 0.1667, 0.6667, 0.4756], ["C", 0.3333, 0.0, 0.4756], ["C", 0.1667, 0.1667, 0.4756], ["C", 0.3333, 0.5, 0.4756], ["C", 0.5, 0.8333, 0.4756], ["C", 0.5, 0.3333, 0.4756], ["C", 0.6667, 0.6667, 0.4756], ["C", 0.8333, 0.0, 0.4756], ["C", 0.6667, 0.1667, 0.4756], ["C", 0.8333, 0.5, 0.4756], ["C", 0.0, 0.8333, 0.4756], ["C", 0.0, 0.3333, 0.4756], ["Si", 0.1667, 0.6667, 0.4343], ["Si", 0.3333, 0.0, 0.4343], ["Si", 0.1667, 0.1667, 0.4343], ["Si", 0.3333, 0.5, 0.4343], ["Si", 0.5, 0.8333, 0.4343], ["Si", 0.5, 0.3333, 0.4343], ["Si", 0.6667, 0.6667, 0.4343], ["Si", 0.8333, 0.0, 0.4343], ["Si", 0.6667, 0.1667, 0.4343], ["Si", 0.8333, 0.5, 0.4343], ["Si", 0.0, 0.8333, 0.4343], ["Si", 0.0, 0.3333, 0.4343], ["C", 1.0, 0.5, 0.4206], ["C", 0.1667, 0.8333, 0.4206], ["C", 0.0, 0.0, 0.4206], ["C", 0.1667, 0.3333, 0.4206], ["C", 0.3333, 0.6667, 0.4206], ["C", 0.3333, 0.1667, 0.4206], ["C", 0.5, 0.5, 0.4206], ["C", 0.6667, 0.8333, 0.4206], ["C", 0.5, 1.0, 0.4206], ["C", 0.6667, 0.3333, 0.4206], ["C", 0.8333, 0.6667, 0.4206], ["C", 0.8333, 0.1667, 0.4206], ["Si", 1.0, 0.5, 0.3792], ["Si", 0.1667, 0.8333, 0.3792], ["Si", 0.0, 0.0, 0.3792], ["Si", 0.1667, 0.3333, 0.3792], ["Si", 0.3333, 0.6667, 0.3792], ["Si", 0.3333, 0.1667, 0.3792], ["Si", 0.5, 0.5, 0.3792], ["Si", 0.6667, 0.8333, 0.3792], ["Si", 0.5, 1.0, 0.3792], ["Si", 0.6667, 0.3333, 0.3792], ["Si", 0.8333, 0.6667, 0.3792], ["Si", 0.8333, 0.1667, 0.3792], ["C", 0.1667, 0.6667, 0.3654], ["C", 0.3333, 0.0, 0.3654], ["C", 0.1667, 0.1667, 0.3654], ["C", 0.3333, 0.5, 0.3654], ["C", 0.5, 0.8333, 0.3654], ["C", 0.5, 0.3333, 0.3654], ["C", 0.6667, 0.6667, 0.3654], ["C", 0.8333, 0.0, 0.3654], ["C", 0.6667, 0.1667, 0.3654], ["C", 0.8333, 0.5, 0.3654], ["C", 0.0, 0.8333, 0.3654], ["C", 0.0, 0.3333, 0.3654], ["H", 0.1667, 0.6667, 0.342], ["H", 0.3333, 0.0, 0.342], ["H", 0.1667, 0.1667, 0.342], ["H", 0.3333, 0.5, 0.342], ["H", 0.5, 0.8333, 0.342], ["H", 0.5, 0.3333, 0.342], ["H", 0.6667, 0.6667, 0.342], ["H", 0.8333, 0.0, 0.342], ["H", 0.6667, 0.1667, 0.342], ["H", 0.8333, 0.5, 0.342], ["H", 0.0, 0.8333, 0.342], ["H", 0.0, 0.3333, 0.342], ["Si", 0.0007, 0.4985, 0.9993], ["Si", 0.1697, 0.8376, 0.9999], ["Si", 0.0003, 0.0026, 0.9996], ["Si", 0.1648, 0.3328, 0.0011], ["Si", 0.3348, 0.6694, 0.0008], ["Si", 0.3347, 0.1692, 0.0003], ["Si", 0.5023, 0.5019, 0.0006], ["Si", 0.6663, 0.8354, 0.9993], ["Si", 0.4997, 0.0047, 0.0005], ["Si", 0.6673, 0.3363, 0.9989], ["Si", 0.8365, 0.6697, 0.9986], ["Si", 0.8296, 0.1643, 0.9988], ["C", 0.1663, 0.6679, 0.0133], ["C", 0.3335, 0.003, 0.0141], ["C", 0.1676, 0.1677, 0.0137], ["C", 0.3338, 0.5006, 0.0139], ["C", 0.5014, 0.8373, 0.0137], ["C", 0.5008, 0.3348, 0.0138], ["C", 0.669, 0.669, 0.0129], ["C", 0.8326, 0.9999, 0.0135], ["C", 0.6664, 0.1697, 0.0132], ["C", 0.8349, 0.5021, 0.0126], ["C", 0.0015, 0.8355, 0.0133], ["C", 0.9983, 0.3325, 0.0137], ["Si", 0.1662, 0.6667, 0.0549], ["Si", 0.3332, 0.0005, 0.0553], ["Si", 0.1667, 0.1666, 0.0551], ["Si", 0.3334, 0.5, 0.0552], ["Si", 0.5007, 0.8344, 0.0551], ["Si", 0.5002, 0.3334, 0.0551], ["Si", 0.6676, 0.6674, 0.0547], ["Si", 0.8331, 0.9999, 0.0548], ["Si", 0.6668, 0.1674, 0.0547], ["Si", 0.8336, 0.5004, 0.0545], ["Si", 1.0, 0.8335, 0.0548], ["Si", 0.9993, 0.3331, 0.0549], ["C", 0.1667, 0.5, 0.0687], ["C", 0.3333, 0.8333, 0.0687], ["C", 0.1667, 1.0, 0.0687], ["C", 0.3333, 0.3333, 0.0687], ["C", 0.5, 0.6667, 0.0687], ["C", 0.5, 0.1667, 0.0687], ["C", 0.6667, 0.5, 0.0687], ["C", 0.8333, 0.8333, 0.0687], ["C", 0.6667, 1.0, 0.0687], ["C", 0.8333, 0.3333, 0.0687], ["C", 0.0, 0.6667, 0.0687], ["C", 0.0, 0.1667, 0.0687], ["Si", 0.1667, 0.5, 0.1102], ["Si", 0.3333, 0.8333, 0.1102], ["Si", 0.1667, 1.0, 0.1102], ["Si", 0.3333, 0.3333, 0.1102], ["Si", 0.5, 0.6667, 0.1102], ["Si", 0.5, 0.1667, 0.1102], ["Si", 0.6667, 0.5, 0.1102], ["Si", 0.8333, 0.8333, 0.1102], ["Si", 0.6667, 1.0, 0.1102], ["Si", 0.8333, 0.3333, 0.1102], ["Si", 0.0, 0.6667, 0.1102], ["Si", 0.0, 0.1667, 0.1102], ["C", 0.1667, 0.6667, 0.124], ["C", 0.3333, 0.0, 0.124], ["C", 0.1667, 0.1667, 0.124], ["C", 0.3333, 0.5, 0.124], ["C", 0.5, 0.8333, 0.124], ["C", 0.5, 0.3333, 0.124], ["C", 0.6667, 0.6667, 0.124], ["C", 0.8333, 0.0, 0.124], ["C", 0.6667, 0.1667, 0.124], ["C", 0.8333, 0.5, 0.124], ["C", 0.0, 0.8333, 0.124], ["C", 0.0, 0.3333, 0.124], ["Si", 0.1667, 0.6667, 0.1653], ["Si", 0.3333, 0.0, 0.1653], ["Si", 0.1667, 0.1667, 0.1653], ["Si", 0.3333, 0.5, 0.1653], ["Si", 0.5, 0.8333, 0.1653], ["Si", 0.5, 0.3333, 0.1653], ["Si", 0.6667, 0.6667, 0.1653], ["Si", 0.8333, 0.0, 0.1653], ["Si", 0.6667, 0.1667, 0.1653], ["Si", 0.8333, 0.5, 0.1653], ["Si", 0.0, 0.8333, 0.1653], ["Si", 0.0, 0.3333, 0.1653], ["C", 1.0, 0.5, 0.1789], ["C", 0.1667, 0.8333, 0.1789], ["C", 0.0, 0.0, 0.1789], ["C", 0.1667, 0.3333, 0.1789], ["C", 0.3333, 0.6667, 0.1789], ["C", 0.3333, 0.1667, 0.1789], ["C", 0.5, 0.5, 0.1789], ["C", 0.6667, 0.8333, 0.1789], ["C", 0.5, 1.0, 0.1789], ["C", 0.6667, 0.3333, 0.1789], ["C", 0.8333, 0.6667, 0.1789], ["C", 0.8333, 0.1667, 0.1789], ["Si", 1.0, 0.5, 0.2203], ["Si", 0.1667, 0.8333, 0.2203], ["Si", 0.0, 0.0, 0.2203], ["Si", 0.1667, 0.3333, 0.2203], ["Si", 0.3333, 0.6667, 0.2203], ["Si", 0.3333, 0.1667, 0.2203], ["Si", 0.5, 0.5, 0.2203], ["Si", 0.6667, 0.8333, 0.2203], ["Si", 0.5, 1.0, 0.2203], ["Si", 0.6667, 0.3333, 0.2203], ["Si", 0.8333, 0.6667, 0.2203], ["Si", 0.8333, 0.1667, 0.2203], ["C", 0.1667, 0.6667, 0.2341], ["C", 0.3333, 0.0, 0.2341], ["C", 0.1667, 0.1667, 0.2341], ["C", 0.3333, 0.5, 0.2341], ["C", 0.5, 0.8333, 0.2341], ["C", 0.5, 0.3333, 0.2341], ["C", 0.6667, 0.6667, 0.2341], ["C", 0.8333, 0.0, 0.2341], ["C", 0.6667, 0.1667, 0.2341], ["C", 0.8333, 0.5, 0.2341], ["C", 0.0, 0.8333, 0.2341], ["C", 0.0, 0.3333, 0.2341], ["H", 0.1667, 0.6667, 0.2575], ["H", 0.3333, 0.0, 0.2575], ["H", 0.1667, 0.1667, 0.2575], ["H", 0.3333, 0.5, 0.2575], ["H", 0.5, 0.8333, 0.2575], ["H", 0.5, 0.3333, 0.2575], ["H", 0.6667, 0.6667, 0.2575], ["H", 0.8333, 0.0, 0.2575], ["H", 0.6667, 0.1667, 0.2575], ["H", 0.8333, 0.5, 0.2575], ["H", 0.0, 0.8333, 0.2575], ["H", 0.0, 0.3333, 0.2575], ["O", 0.8838, 0.3241, 0.8], ["Hf", 0.1651, 0.6998, 0.7752], ["O", 0.1463, 0.8543, 0.7504], ["Hf", 0.0453, 0.8676, 0.8799], ["O", 0.9021, 0.8619, 0.7887], ["O", 0.6536, 0.4701, 0.6835], ["O", 0.0345, 0.2255, 0.909], ["O", 0.5096, 0.7008, 0.6991], ["O", 0.8926, 0.2444, 0.7433], ["O", 0.1593, 0.4965, 0.8591], ["O", 0.3168, 0.6644, 0.6363], ["O", 0.3474, 0.3728, 0.8588], ["O", 0.8219, 0.1113, 0.8502], ["O", 0.0376, 0.6664, 0.9027], ["Mg", 0.7005, 0.2123, 0.7224], ["O", 0.3333, 0.346, 0.9196], ["O", 0.3207, 0.1887, 0.7524], ["Mg", 0.9843, 0.7138, 0.7247], ["O", 0.4774, 0.4872, 0.6357], ["Hf", 0.8136, 0.4455, 0.775], ["O", 0.3733, 0.8579, 0.914], ["O", 0.9932, 0.6586, 0.6848], ["O", 0.1691, 0.5102, 0.797], ["O", 0.6443, 0.4878, 0.8971], ["O", 0.0101, 0.0043, 0.8543], ["Mg", 0.8978, 0.0602, 0.8857], ["Hf", 0.2428, 0.6972, 0.8857], ["O", 0.3421, 0.723, 0.7503], ["O", 0.6711, 0.3656, 0.7435], ["Mg", 0.0156, 0.3839, 0.7099], ["O", 0.8341, 0.1674, 0.6347], ["O", 0.6625, 0.8341, 0.963], ["Hf", 0.8295, 0.4804, 0.6639], ["Mg", 0.014, 0.4835, 0.83], ["O", 0.5202, 0.0372, 0.7374], ["O", 0.1797, 0.8405, 0.6354], ["Mg", 0.5172, 0.9338, 0.7734], ["O", 0.3995, 0.7605, 0.855], ["O", 0.8431, 0.8612, 0.9014], ["Hf", 0.4085, 0.9312, 0.8365], ["O", 0.398, 0.4204, 0.799], ["O", 0.6527, 0.3406, 0.6357], ["O", 0.8067, 0.73, 0.7243], ["O", 0.8817, 0.69, 0.8598], ["Mg", 0.3133, 0.4922, 0.8261], ["O", 0.5, 0.4985, 0.9643], ["Mg", 0.6661, 0.012, 0.6551], ["Hf", 0.5344, 0.3723, 0.9339], ["Hf", 0.8681, 0.989, 0.8237], ["O", 0.3694, 0.4092, 0.6915], ["O", 0.8288, 0.6598, 0.6358], ["Hf", 0.2157, 0.3793, 0.8879], ["O", 0.5215, 0.5483, 0.746], ["O", 0.8353, 0.3457, 0.691], ["O", 0.717, 0.0313, 0.6954], ["O", 0.1618, 0.3304, 0.9648], ["O", 0.9938, 0.0059, 0.6362], ["O", 0.8334, 0.3911, 0.855], ["Hf", 0.0437, 0.3129, 0.7754], ["Mg", 0.7118, 0.7005, 0.8741], ["Mg", 0.55, 0.8905, 0.7163], ["O", 0.1779, 0.8438, 0.9637], ["Mg", 0.0945, 0.0051, 0.7693], ["Mg", 0.836, 0.8281, 0.6522], ["O", 0.6246, 0.3031, 0.8001], ["Mg", 0.8801, 0.0757, 0.7203], ["Mg", 0.8521, 0.6948, 0.8175], ["O", 0.0016, 0.0073, 0.9639], ["O", 0.003, 0.5171, 0.636], ["O", 0.1741, 0.3443, 0.635], ["O", 0.6568, 0.879, 0.755], ["O", 0.0377, 0.0435, 0.7321], ["Mg", 0.8348, 0.8463, 0.9444], ["Hf", 0.4968, 0.3649, 0.7728], ["O", 0.9878, 0.6237, 0.8036], ["Mg", 0.8411, 0.5234, 0.8834], ["Hf", 0.3387, 0.0076, 0.9344], ["Mg", 0.9861, 0.3145, 0.9454], ["O", 0.3463, 0.6703, 0.9655], ["O", 0.1921, 0.3736, 0.7412], ["Hf", 0.7072, 0.2168, 0.8306], ["O", 0.2031, 0.5475, 0.6925], ["O", 0.3455, 0.1711, 0.6341], ["Hf", 0.4689, 0.3327, 0.6638], ["O", 0.3198, 0.8713, 0.7977], ["O", 0.9979, 0.5512, 0.7474], ["Mg", 0.0167, 0.6686, 0.9457], ["O", 0.3388, 0.1469, 0.6913], ["O", 0.7208, 0.5701, 0.7849], ["O", 0.6574, 0.3457, 0.9631], ["O", 0.5999, 0.0086, 0.8125], ["Mg", 0.331, 0.0023, 0.7259], ["O", 0.5101, 0.1417, 0.8512], ["O", 0.0036, 0.4953, 0.9629], ["Mg", 0.1587, 0.1619, 0.94], ["Mg", 0.6151, 0.5928, 0.7066], ["Mg", 0.496, 0.8406, 0.946], ["Hf", 0.1826, 0.6969, 0.6668], ["Mg", 0.3215, 0.5101, 0.6594], ["O", 0.2143, 0.8593, 0.8612], ["Mg", 0.3338, 0.0088, 0.6581], ["O", 0.2785, 0.5604, 0.9108], ["O", 0.8263, 0.1634, 0.9638], ["O", 0.677, 0.8459, 0.6362], ["Mg", 0.3316, 0.5004, 0.9473], ["Mg", 0.4659, 0.2826, 0.8715], ["O", 0.4992, 0.0091, 0.6362], ["Hf", 0.7257, 0.7422, 0.7618], ["O", 0.3361, 0.1684, 0.9635], ["O", 0.0282, 0.1426, 0.7945], ["O", 0.1622, 0.9976, 0.9137], ["O", 0.4863, 0.0013, 0.9644], ["Hf", 0.2127, 0.2154, 0.7158], ["O", 0.8498, 0.682, 0.9623], ["O", 0.0476, 0.2221, 0.6934], ["O", 0.3099, 0.8696, 0.6899], ["Hf", 0.3527, 0.5753, 0.7267], ["O", 0.4681, 0.1887, 0.9109], ["O", 0.7248, 0.7877, 0.8348], ["Mg", 0.0071, 0.1866, 0.6532]]}, "structure_after_r2scan": {"lattice_angstrom": [[9.228, 5.328, 0.0], [-9.228, 5.328, 0.0], [0.0, 0.0, 45.708]], "sites_fractional": [["Si", 0.001, 0.5005, 0.5992], ["Si", 0.1661, 0.8321, 0.5994], ["Si", 0.9968, 0.9979, 0.6003], ["Si", 0.167, 0.3342, 0.5993], ["Si", 0.3313, 0.6661, 0.5997], ["Si", 0.332, 0.1654, 0.5983], ["Si", 0.4968, 0.4979, 0.5992], ["Si", 0.6639, 0.8319, 0.599], ["Si", 0.499, 0.0002, 0.6002], ["Si", 0.6631, 0.3312, 0.5989], ["Si", 0.8311, 0.6645, 0.6016], ["Si", 0.8329, 0.1666, 0.5989], ["C", 0.166, 0.6664, 0.5856], ["C", 0.3324, 0.9989, 0.5857], ["C", 0.1645, 0.1651, 0.5862], ["C", 0.3329, 0.5008, 0.5857], ["C", 0.4974, 0.8329, 0.5862], ["C", 0.4984, 0.3329, 0.5852], ["C", 0.6653, 0.6645, 0.5866], ["C", 0.832, 0.999, 0.5853], ["C", 0.6652, 0.1662, 0.5859], ["C", 0.8321, 0.499, 0.5867], ["C", 0.9981, 0.8314, 0.587], ["C", 1.0, 0.3339, 0.5858], ["Si", 0.1667, 0.6666, 0.5444], ["Si", 0.3333, 0.9995, 0.5445], ["Si", 0.1658, 0.166, 0.5447], ["Si", 0.3333, 0.5003, 0.5444], ["Si", 0.4993, 0.8333, 0.5447], ["Si", 0.4998, 0.3334, 0.5442], ["Si", 0.6666, 0.6661, 0.5449], ["Si", 0.8333, 0.9998, 0.5445], ["Si", 0.6662, 0.1663, 0.5445], ["Si", 0.8331, 0.5001, 0.5448], ["Si", 0.9993, 0.8328, 0.5451], ["Si", 1.0, 0.3334, 0.5445], ["C", 0.1667, 0.5, 0.5308], ["C", 0.3333, 0.8333, 0.5308], ["C", 0.1667, 1.0, 0.5308], ["C", 0.3333, 0.3333, 0.5308], ["C", 0.5, 0.6667, 0.5308], ["C", 0.5, 0.1667, 0.5308], ["C", 0.6667, 0.5, 0.5308], ["C", 0.8333, 0.8333, 0.5308], ["C", 0.6667, 1.0, 0.5308], ["C", 0.8333, 0.3333, 0.5308], ["C", 0.0, 0.6667, 0.5308], ["C", 0.0, 0.1667, 0.5308], ["Si", 0.1667, 0.5, 0.4894], ["Si", 0.3333, 0.8333, 0.4894], ["Si", 0.1667, 1.0, 0.4894], ["Si", 0.3333, 0.3333, 0.4894], ["Si", 0.5, 0.6667, 0.4894], ["Si", 0.5, 0.1667, 0.4894], ["Si", 0.6667, 0.5, 0.4894], ["Si", 0.8333, 0.8333, 0.4894], ["Si", 0.6667, 1.0, 0.4894], ["Si", 0.8333, 0.3333, 0.4894], ["Si", 0.0, 0.6667, 0.4894], ["Si", 0.0, 0.1667, 0.4894], ["C", 0.1667, 0.6667, 0.4756], ["C", 0.3333, 0.0, 0.4756], ["C", 0.1667, 0.1667, 0.4756], ["C", 0.3333, 0.5, 0.4756], ["C", 0.5, 0.8333, 0.4756], ["C", 0.5, 0.3333, 0.4756], ["C", 0.6667, 0.6667, 0.4756], ["C", 0.8333, 0.0, 0.4756], ["C", 0.6667, 0.1667, 0.4756], ["C", 0.8333, 0.5, 0.4756], ["C", 0.0, 0.8333, 0.4756], ["C", 0.0, 0.3333, 0.4756], ["Si", 0.1667, 0.6667, 0.4343], ["Si", 0.3333, 0.0, 0.4343], ["Si", 0.1667, 0.1667, 0.4343], ["Si", 0.3333, 0.5, 0.4343], ["Si", 0.5, 0.8333, 0.4343], ["Si", 0.5, 0.3333, 0.4343], ["Si", 0.6667, 0.6667, 0.4343], ["Si", 0.8333, 0.0, 0.4343], ["Si", 0.6667, 0.1667, 0.4343], ["Si", 0.8333, 0.5, 0.4343], ["Si", 0.0, 0.8333, 0.4343], ["Si", 0.0, 0.3333, 0.4343], ["C", 1.0, 0.5, 0.4206], ["C", 0.1667, 0.8333, 0.4206], ["C", 0.0, 0.0, 0.4206], ["C", 0.1667, 0.3333, 0.4206], ["C", 0.3333, 0.6667, 0.4206], ["C", 0.3333, 0.1667, 0.4206], ["C", 0.5, 0.5, 0.4206], ["C", 0.6667, 0.8333, 0.4206], ["C", 0.5, 1.0, 0.4206], ["C", 0.6667, 0.3333, 0.4206], ["C", 0.8333, 0.6667, 0.4206], ["C", 0.8333, 0.1667, 0.4206], ["Si", 1.0, 0.5, 0.3792], ["Si", 0.1667, 0.8333, 0.3792], ["Si", 0.0, 0.0, 0.3792], ["Si", 0.1667, 0.3333, 0.3792], ["Si", 0.3333, 0.6667, 0.3792], ["Si", 0.3333, 0.1667, 0.3792], ["Si", 0.5, 0.5, 0.3792], ["Si", 0.6667, 0.8333, 0.3792], ["Si", 0.5, 1.0, 0.3792], ["Si", 0.6667, 0.3333, 0.3792], ["Si", 0.8333, 0.6667, 0.3792], ["Si", 0.8333, 0.1667, 0.3792], ["C", 0.1667, 0.6667, 0.3654], ["C", 0.3333, 0.0, 0.3654], ["C", 0.1667, 0.1667, 0.3654], ["C", 0.3333, 0.5, 0.3654], ["C", 0.5, 0.8333, 0.3654], ["C", 0.5, 0.3333, 0.3654], ["C", 0.6667, 0.6667, 0.3654], ["C", 0.8333, 0.0, 0.3654], ["C", 0.6667, 0.1667, 0.3654], ["C", 0.8333, 0.5, 0.3654], ["C", 0.0, 0.8333, 0.3654], ["C", 0.0, 0.3333, 0.3654], ["H", 0.1667, 0.6667, 0.342], ["H", 0.3333, 0.0, 0.342], ["H", 0.1667, 0.1667, 0.342], ["H", 0.3333, 0.5, 0.342], ["H", 0.5, 0.8333, 0.342], ["H", 0.5, 0.3333, 0.342], ["H", 0.6667, 0.6667, 0.342], ["H", 0.8333, 0.0, 0.342], ["H", 0.6667, 0.1667, 0.342], ["H", 0.8333, 0.5, 0.342], ["H", 0.0, 0.8333, 0.342], ["H", 0.0, 0.3333, 0.342], ["Si", 0.0009, 0.4966, 0.9994], ["Si", 0.1699, 0.836, 0.0003], ["Si", 0.0004, 0.001, 0.9997], ["Si", 0.165, 0.3312, 0.0013], ["Si", 0.335, 0.6677, 0.001], ["Si", 0.3351, 0.1675, 0.0006], ["Si", 0.5036, 0.5005, 0.0007], ["Si", 0.6675, 0.8339, 0.9994], ["Si", 0.5004, 0.0032, 0.001], ["Si", 0.6678, 0.3345, 0.9992], ["Si", 0.8373, 0.6682, 0.9987], ["Si", 0.8299, 0.163, 0.9989], ["C", 0.1666, 0.6664, 0.0134], ["C", 0.334, 0.0016, 0.0143], ["C", 0.1679, 0.1663, 0.0138], ["C", 0.3345, 0.4993, 0.0138], ["C", 0.502, 0.8357, 0.0138], ["C", 0.5013, 0.3335, 0.0139], ["C", 0.6697, 0.6678, 0.013], ["C", 0.8331, 0.9989, 0.0136], ["C", 0.667, 0.1684, 0.0134], ["C", 0.8353, 0.5007, 0.0127], ["C", 0.0019, 0.8344, 0.0134], ["C", 0.9987, 0.3311, 0.0138], ["Si", 0.1661, 0.6664, 0.0549], ["Si", 0.3332, 0.0002, 0.0554], ["Si", 0.1667, 0.1662, 0.0552], ["Si", 0.3334, 0.4996, 0.0552], ["Si", 0.5008, 0.8341, 0.0551], ["Si", 0.5002, 0.3331, 0.0551], ["Si", 0.6677, 0.6671, 0.0547], ["Si", 0.833, 0.9996, 0.0548], ["Si", 0.6669, 0.1671, 0.0548], ["Si", 0.8337, 0.5001, 0.0545], ["Si", 1.0, 0.8333, 0.0548], ["Si", 0.9993, 0.3328, 0.055], ["C", 0.1667, 0.5, 0.0687], ["C", 0.3333, 0.8333, 0.0687], ["C", 0.1667, 1.0, 0.0687], ["C", 0.3333, 0.3333, 0.0687], ["C", 0.5, 0.6667, 0.0687], ["C", 0.5, 0.1667, 0.0687], ["C", 0.6667, 0.5, 0.0687], ["C", 0.8333, 0.8333, 0.0687], ["C", 0.6667, 1.0, 0.0687], ["C", 0.8333, 0.3333, 0.0687], ["C", 0.0, 0.6667, 0.0687], ["C", 0.0, 0.1667, 0.0687], ["Si", 0.1667, 0.5, 0.1102], ["Si", 0.3333, 0.8333, 0.1102], ["Si", 0.1667, 1.0, 0.1102], ["Si", 0.3333, 0.3333, 0.1102], ["Si", 0.5, 0.6667, 0.1102], ["Si", 0.5, 0.1667, 0.1102], ["Si", 0.6667, 0.5, 0.1102], ["Si", 0.8333, 0.8333, 0.1102], ["Si", 0.6667, 1.0, 0.1102], ["Si", 0.8333, 0.3333, 0.1102], ["Si", 0.0, 0.6667, 0.1102], ["Si", 0.0, 0.1667, 0.1102], ["C", 0.1667, 0.6667, 0.124], ["C", 0.3333, 0.0, 0.124], ["C", 0.1667, 0.1667, 0.124], ["C", 0.3333, 0.5, 0.124], ["C", 0.5, 0.8333, 0.124], ["C", 0.5, 0.3333, 0.124], ["C", 0.6667, 0.6667, 0.124], ["C", 0.8333, 0.0, 0.124], ["C", 0.6667, 0.1667, 0.124], ["C", 0.8333, 0.5, 0.124], ["C", 0.0, 0.8333, 0.124], ["C", 0.0, 0.3333, 0.124], ["Si", 0.1667, 0.6667, 0.1653], ["Si", 0.3333, 0.0, 0.1653], ["Si", 0.1667, 0.1667, 0.1653], ["Si", 0.3333, 0.5, 0.1653], ["Si", 0.5, 0.8333, 0.1653], ["Si", 0.5, 0.3333, 0.1653], ["Si", 0.6667, 0.6667, 0.1653], ["Si", 0.8333, 0.0, 0.1653], ["Si", 0.6667, 0.1667, 0.1653], ["Si", 0.8333, 0.5, 0.1653], ["Si", 0.0, 0.8333, 0.1653], ["Si", 0.0, 0.3333, 0.1653], ["C", 1.0, 0.5, 0.1789], ["C", 0.1667, 0.8333, 0.1789], ["C", 0.0, 0.0, 0.1789], ["C", 0.1667, 0.3333, 0.1789], ["C", 0.3333, 0.6667, 0.1789], ["C", 0.3333, 0.1667, 0.1789], ["C", 0.5, 0.5, 0.1789], ["C", 0.6667, 0.8333, 0.1789], ["C", 0.5, 1.0, 0.1789], ["C", 0.6667, 0.3333, 0.1789], ["C", 0.8333, 0.6667, 0.1789], ["C", 0.8333, 0.1667, 0.1789], ["Si", 1.0, 0.5, 0.2203], ["Si", 0.1667, 0.8333, 0.2203], ["Si", 0.0, 0.0, 0.2203], ["Si", 0.1667, 0.3333, 0.2203], ["Si", 0.3333, 0.6667, 0.2203], ["Si", 0.3333, 0.1667, 0.2203], ["Si", 0.5, 0.5, 0.2203], ["Si", 0.6667, 0.8333, 0.2203], ["Si", 0.5, 1.0, 0.2203], ["Si", 0.6667, 0.3333, 0.2203], ["Si", 0.8333, 0.6667, 0.2203], ["Si", 0.8333, 0.1667, 0.2203], ["C", 0.1667, 0.6667, 0.2341], ["C", 0.3333, 0.0, 0.2341], ["C", 0.1667, 0.1667, 0.2341], ["C", 0.3333, 0.5, 0.2341], ["C", 0.5, 0.8333, 0.2341], ["C", 0.5, 0.3333, 0.2341], ["C", 0.6667, 0.6667, 0.2341], ["C", 0.8333, 0.0, 0.2341], ["C", 0.6667, 0.1667, 0.2341], ["C", 0.8333, 0.5, 0.2341], ["C", 0.0, 0.8333, 0.2341], ["C", 0.0, 0.3333, 0.2341], ["H", 0.1667, 0.6667, 0.2575], ["H", 0.3333, 0.0, 0.2575], ["H", 0.1667, 0.1667, 0.2575], ["H", 0.3333, 0.5, 0.2575], ["H", 0.5, 0.8333, 0.2575], ["H", 0.5, 0.3333, 0.2575], ["H", 0.6667, 0.6667, 0.2575], ["H", 0.8333, 0.0, 0.2575], ["H", 0.6667, 0.1667, 0.2575], ["H", 0.8333, 0.5, 0.2575], ["H", 0.0, 0.8333, 0.2575], ["H", 0.0, 0.3333, 0.2575], ["O", 0.8951, 0.3113, 0.7995], ["Hf", 0.1833, 0.6845, 0.7755], ["O", 0.1667, 0.8376, 0.7504], ["Hf", 0.0554, 0.8583, 0.8802], ["O", 0.9258, 0.8517, 0.7887], ["O", 0.6617, 0.4529, 0.6846], ["O", 0.0389, 0.221, 0.9088], ["O", 0.5364, 0.6875, 0.7016], ["O", 0.9042, 0.224, 0.7408], ["O", 0.1766, 0.4942, 0.8588], ["O", 0.3191, 0.6564, 0.636], ["O", 0.346, 0.3517, 0.8599], ["O", 0.8373, 0.1031, 0.8494], ["O", 0.0467, 0.6631, 0.903], ["Mg", 0.7176, 0.2193, 0.7244], ["O", 0.3367, 0.3423, 0.9206], ["O", 0.3406, 0.1723, 0.752], ["Mg", 0.0024, 0.7, 0.7252], ["O", 0.4789, 0.4809, 0.6355], ["Hf", 0.8285, 0.4408, 0.7772], ["O", 0.3749, 0.8543, 0.9151], ["O", 0.9968, 0.633, 0.6862], ["O", 0.1805, 0.4917, 0.7973], ["O", 0.6492, 0.4778, 0.8967], ["O", 0.0204, 0.9926, 0.8536], ["Mg", 0.9097, 0.0522, 0.885], ["Hf", 0.2546, 0.6945, 0.8864], ["O", 0.3592, 0.7074, 0.7517], ["O", 0.6904, 0.3664, 0.7445], ["Mg", 0.027, 0.375, 0.7083], ["O", 0.8347, 0.1654, 0.6346], ["O", 0.6646, 0.8319, 0.963], ["Hf", 0.8339, 0.4669, 0.6636], ["Mg", 0.028, 0.4705, 0.83], ["O", 0.5505, 0.0219, 0.7329], ["O", 0.1797, 0.8323, 0.6353], ["Mg", 0.5301, 0.9177, 0.7724], ["O", 0.4246, 0.7704, 0.8589], ["O", 0.8467, 0.8541, 0.901], ["Hf", 0.4223, 0.925, 0.837], ["O", 0.4025, 0.3869, 0.801], ["O", 0.655, 0.3358, 0.6354], ["O", 0.8232, 0.7084, 0.729], ["O", 0.8892, 0.6811, 0.8603], ["Mg", 0.3108, 0.4567, 0.8259], ["O", 0.5027, 0.4958, 0.9644], ["Mg", 0.6707, 0.0025, 0.6537], ["Hf", 0.5377, 0.3687, 0.9341], ["Hf", 0.8836, 0.9811, 0.8224], ["O", 0.3805, 0.4029, 0.6915], ["O", 0.8273, 0.6615, 0.6378], ["Hf", 0.2224, 0.373, 0.8887], ["O", 0.5322, 0.5314, 0.7485], ["O", 0.8385, 0.3219, 0.6894], ["O", 0.7685, 0.9694, 0.6876], ["O", 0.162, 0.3276, 0.965], ["O", 0.9866, 0.9968, 0.6364], ["O", 0.8473, 0.3826, 0.8548], ["Hf", 0.0531, 0.3008, 0.7737], ["Mg", 0.7212, 0.6972, 0.8727], ["Mg", 0.6084, 0.8824, 0.7164], ["O", 0.1785, 0.8415, 0.9641], ["Mg", 0.1146, 0.9885, 0.7675], ["Mg", 0.8174, 0.8332, 0.656], ["O", 0.6378, 0.2871, 0.7996], ["Mg", 0.9153, 0.0681, 0.7171], ["Mg", 0.8747, 0.6902, 0.8184], ["O", 0.0019, 0.0048, 0.964], ["O", 0.0058, 0.5122, 0.6356], ["O", 0.1689, 0.3367, 0.6349], ["O", 0.6781, 0.869, 0.7571], ["O", 0.0642, 0.0282, 0.7297], ["Mg", 0.8367, 0.8431, 0.9443], ["Hf", 0.5082, 0.3481, 0.7736], ["O", 0.0037, 0.6129, 0.8041], ["Mg", 0.8481, 0.5135, 0.8833], ["Hf", 0.3398, 0.0036, 0.9354], ["Mg", 0.9873, 0.3116, 0.9455], ["O", 0.3467, 0.6677, 0.9657], ["O", 0.2116, 0.362, 0.742], ["Hf", 0.7212, 0.2046, 0.8308], ["O", 0.2177, 0.5434, 0.6926], ["O", 0.3435, 0.1659, 0.6342], ["Hf", 0.4796, 0.3284, 0.6625], ["O", 0.3329, 0.8552, 0.7983], ["O", 0.0122, 0.5298, 0.7485], ["Mg", 0.0194, 0.6661, 0.946], ["O", 0.3624, 0.1447, 0.6909], ["O", 0.7307, 0.5571, 0.7889], ["O", 0.6587, 0.342, 0.9634], ["O", 0.6112, 0.9987, 0.8121], ["Mg", 0.3526, 0.9877, 0.724], ["O", 0.5262, 0.1345, 0.8518], ["O", 0.0043, 0.4922, 0.9631], ["Mg", 0.1607, 0.1584, 0.9408], ["Mg", 0.6346, 0.5729, 0.7103], ["Mg", 0.4977, 0.8386, 0.9469], ["Hf", 0.1855, 0.6879, 0.6655], ["Mg", 0.3212, 0.4959, 0.6582], ["O", 0.2234, 0.8532, 0.8603], ["Mg", 0.3341, 0.0018, 0.6571], ["O", 0.2852, 0.5565, 0.9112], ["O", 0.8269, 0.1619, 0.9639], ["O", 0.6635, 0.835, 0.6344], ["Mg", 0.3333, 0.4973, 0.9482], ["Mg", 0.475, 0.2718, 0.872], ["O", 0.5021, 0.0048, 0.6364], ["Hf", 0.7387, 0.726, 0.7649], ["O", 0.3366, 0.165, 0.9638], ["O", 0.0397, 0.1334, 0.7931], ["O", 0.1637, 0.9919, 0.9138], ["O", 0.4877, 0.9995, 0.9649], ["Hf", 0.2363, 0.2088, 0.7154], ["O", 0.8523, 0.68, 0.9625], ["O", 0.0734, 0.2212, 0.693], ["O", 0.3034, 0.8596, 0.6889], ["Hf", 0.3665, 0.5639, 0.7256], ["O", 0.4705, 0.183, 0.9116], ["O", 0.7378, 0.7791, 0.8322], ["Mg", 0.0044, 0.1754, 0.6537]]}, "definitions": "The barrier for holes is the channel's valence edge less the insulator's, and that for electrons is the insulator's conduction edge less the channel's. By our own rule, the glass's valence edge passes over one filled level for every 20 anions, which in oxides usually puts it 0.2 to 0.7 eV under the highest, and with nitrogen can put it further. Its conduction edge passes over up to as many empty levels that are spread over fewer than ten atoms.", "notes_on_the_results": {"known_limit": "Against 12 measured cases on GaN and SiC, ten of this method's conduction edges were within about 0.8 eV, as often high as low. MgO's was about 3 eV too low, and that of an oxide of Al and Ti 1.5 eV too high. So a change in the barrier for electrons between insulators was no better than predicting none. "}, "run_times": ["r²SCAN and HSE06 on the channel's crystal (8 atoms): 8 s on 16 vCPUs (Intel Xeon).", "melt, quench and vibrations of the glass with PET-MAD, 6 runs (113 atoms): 3,678 to 3,972 s each on 4 vCPUs (AMD EPYC).", "r²SCAN relaxation of the glass in the DFT code, 6 runs (113 atoms): 161 to 482 s each on 16 vCPUs (AMD EPYC, Intel Xeon).", "levels of the glass in the DFT code, once with HSE06 and twice with dielectric-dependent PBE0, 6 runs (113 atoms): 420 to 601 s each on 16 vCPUs (AMD EPYC).", "melt and quench of the insulator on the channel with PET-MAD, 10 runs (288 atoms): 984 to 3,039 s each on 16 vCPUs (AMD EPYC).", "r²SCAN relaxation of the stack in the DFT code, 10 runs (384 atoms): 205 to 358 s each on 16 vCPUs (AMD EPYC, Intel Xeon)."]}